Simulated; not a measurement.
{"series": "Reduction of V(IV) with n × chloride, at a net charge of +2 − n, to V(III), with a proton for each electron", "what_changes": "the number of ligands, n", "about": "These values are gathered from the members' own records, and the series may have further members that aren't given here. A pair of members is compared in the methods that have both. The methods disagree on it if two put it in opposite orders, each by more than any stated margin, and it's otherwise too close to tell if one is within that margin. Signs are counted likewise. A percentage is null where the mean size is within the margin. Agreement between methods doesn't show that they're right.", "quantities": [{"quantity": "standard potential against the hydrogen electrode, in V, with 12 outer waters", "methods_and_checks": ["Single points in def2-TZVPD and SMD water, with any CCSD(T) in a local approximation (DLPNO) and near its basis limit, on B3LYP-D4's structures and vibrations of the lowest forms that a learned potential proposed, at 25 °C. Any CCSD(T) has ωB97M-V's outer waters. All methods share their arrangements, which scatter by about 6 kJ/mol a solute, so small differences between members may be chance. Against 76 potentials that were measured, or follow from measured constants, ωB97M-V's values with 12 outer waters were 0.20 V off on average (34% of their mean size), with a mean error of +0.12. The other methods' average misses were: PBE0-D3(BJ) 0.19, r²SCAN-D4 0.31, CCSD(T) 0.08 (on 12). Between like-charged cases that differ only in the ion or the ligand, the 104 changes were off by 35% of their measured mean size, and 96% of the 83 of 0.2 V or more had the right sign. Within one oxidation state, the 46 changes were off by 14% of their measured mean size, and 100% of the 35 of 0.2 V or more had the right sign. The check of ωB97M-V, whose marks were 0.3 V, 50% and 85%, was passed."], "members": [{"member": "n = 1", "note": "[VOCl(H₂O)₄]⁺ + H⁺ + e⁻ ⇌ [VCl(OH)(H₂O)₄]⁺.", "ωB97M-V": 0.79, "PBE0-D3(BJ)": 0.7, "r²SCAN-D4": 0.25}, {"member": "n = 2", "note": "[VOCl₂(H₂O)₃] + H⁺ + e⁻ ⇌ [VCl₂(OH)(H₂O)₃].", "ωB97M-V": 0.58, "PBE0-D3(BJ)": 0.5, "r²SCAN-D4": 0.05}], "agreement": {"margin": 0.05, "all methods": {"on_each_member's_sign": {"agree": 1, "disagree": 0, "too_close_to_tell": 1}, "on_each_pair's_order": {"agree": 1, "disagree": 0}}, "PBE0-D3(BJ) against ωB97M-V": {"on_each_member's_sign": {"agree": 2, "disagree": 0}, "on_each_pair's_order": {"agree": 1, "disagree": 0}, "mean_difference": -0.085, "mean_absolute_difference_as_percent_of_the_mean_size": 12.4, "mean_absolute_difference_in_changes_between_members_as_percent_of_their_mean_size": 4.8}, "r²SCAN-D4 against ωB97M-V": {"on_each_member's_sign": {"agree": 1, "disagree": 0, "too_close_to_tell": 1}, "on_each_pair's_order": {"agree": 1, "disagree": 0}, "mean_difference": -0.535, "mean_absolute_difference_as_percent_of_the_mean_size": 78.1, "mean_absolute_difference_in_changes_between_members_as_percent_of_their_mean_size": 4.8}}}, {"quantity": "standard potential against the hydrogen electrode, in V, with no outer waters", "methods_and_checks": ["Single points in def2-TZVPD and SMD water, with any CCSD(T) in a local approximation (DLPNO) and near its basis limit, on B3LYP-D4's structures and vibrations of the lowest forms that a learned potential proposed, at 25 °C. Each species' form was chosen by ωB97M-V, allowing for outer waters, and so needn't be its lowest without them, or in another method. Against 76 potentials that were measured, or follow from measured constants, ωB97M-V's values with no outer waters were 0.47 V off on average (83% of their mean size), with a mean error of +0.43. The other methods' average misses were: PBE0-D3(BJ) 0.36, r²SCAN-D4 0.27, LC-ωPBE-D3(BJ) 0.44, CCSD(T) 0.29 (on 12). Between like-charged cases that differ only in the ion or the ligand, the 104 changes were off by 29% of their measured mean size, and 99% of the 83 of 0.2 V or more had the right sign. Within one oxidation state, the 46 changes were off by 18% of their measured mean size, and 100% of the 35 of 0.2 V or more had the right sign. The check of ωB97M-V, whose marks were 0.3 V, 50% and 85%, was missed."], "members": [{"member": "n = 1", "note": "[VOCl(H₂O)₄]⁺ + H⁺ + e⁻ ⇌ [VCl(OH)(H₂O)₄]⁺.", "ωB97M-V": 0.58, "PBE0-D3(BJ)": 0.49, "r²SCAN-D4": 0.06, "LC-ωPBE-D3(BJ)": 0.54}, {"member": "n = 2", "note": "[VOCl₂(H₂O)₃] + H⁺ + e⁻ ⇌ [VCl₂(OH)(H₂O)₃].", "ωB97M-V": 0.52, "PBE0-D3(BJ)": 0.43, "r²SCAN-D4": 0.01, "LC-ωPBE-D3(BJ)": 0.49}], "agreement": {"margin": 0.05, "all methods": {"on_each_member's_sign": {"agree": 1, "disagree": 0, "too_close_to_tell": 1}, "on_each_pair's_order": {"agree": 0, "disagree": 0, "too_close_to_tell": 1}}, "PBE0-D3(BJ) against ωB97M-V": {"on_each_member's_sign": {"agree": 2, "disagree": 0}, "on_each_pair's_order": {"agree": 1, "disagree": 0}, "mean_difference": -0.09, "mean_absolute_difference_as_percent_of_the_mean_size": 16.4, "mean_absolute_difference_in_changes_between_members_as_percent_of_their_mean_size": 0.0}, "r²SCAN-D4 against ωB97M-V": {"on_each_member's_sign": {"agree": 1, "disagree": 0, "too_close_to_tell": 1}, "on_each_pair's_order": {"agree": 0, "disagree": 0, "too_close_to_tell": 1}, "mean_difference": -0.515, "mean_absolute_difference_as_percent_of_the_mean_size": 93.6, "mean_absolute_difference_in_changes_between_members_as_percent_of_their_mean_size": 16.7}, "LC-ωPBE-D3(BJ) against ωB97M-V": {"on_each_member's_sign": {"agree": 2, "disagree": 0}, "on_each_pair's_order": {"agree": 0, "disagree": 0, "too_close_to_tell": 1}, "mean_difference": -0.035, "mean_absolute_difference_as_percent_of_the_mean_size": 6.4, "mean_absolute_difference_in_changes_between_members_as_percent_of_their_mean_size": 16.7}}}]}